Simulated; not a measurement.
{"formula": "MgGeAs2", "space_group": "I-42d", "property": "infrared spectrum", "method": {"name": "r²SCAN, from the harmonic vibrations at Γ and the Born charges", "program": "dft", "known_error": "In our tests of r²SCAN on 200 measured infrared and Raman lines of 41 crystals, half of the frequencies were within 1.6% and nine in ten within 7%, soft ones worst, but no intensity was compared with a measurement."}, "notes": ["By symmetry, the optical modes are A1 + 3B1, seen in Raman spectra alone; 3B2 + 6E, seen in both Raman and infrared spectra; and 2A2, seen in neither.", "The lines are at their harmonic, transverse frequencies. Stability away from Γ wasn't calculated. Only some are described one by one, mostly the strongest. Intensities are areas, averaged over directions and for a mole of the formula as it's written. A relative one has the largest as 100. Brackets give the direction of the field that is absorbed. Only the main shares of the kinetic energy are given. A line with no motion named may still stretch bonds.", "The remaining notes are on the crystal's structure and ground state.", "The gap in r²SCAN is typically 20 to 30% too narrow, by our tests."], "structure": {"cell": {"a": 5.963, "c": 11.097}, "sites": [["Mg", "4a", 0, 0, 0], ["Ge", "4b", 0, 0, 0.5], ["As", "8d", 0.2753, 0.25, 0.125]], "relaxed_in": "r²SCAN", "starting_structure": "a calculated one from the Materials Project"}, "values": {"infrared_active_lines": 9, "strongest_line_cm-1": 293, "its_intensity_km_per_mol": 630, "total_intensity_km_per_mol": 952, "highest_polar_longitudinal_frequency_cm-1": 322, "lines": [{"frequency_cm-1": 77, "symmetry": "E (⊥ c)", "relative_intensity": 0, "raman_active": true, "kinetic_energy": "As 68%, Mg 17%"}, {"frequency_cm-1": 259, "symmetry": "E (⊥ c)", "relative_intensity": 6, "raman_active": true, "kinetic_energy": "Ge 48%, As 46%", "motion": "stretches Ge–As"}, {"frequency_cm-1": 259, "symmetry": "B2 (∥ c)", "relative_intensity": 11, "raman_active": true, "kinetic_energy": "As 57%, Ge 43%", "motion": "stretches Ge–As"}, {"frequency_cm-1": 277, "symmetry": "B2 (∥ c)", "relative_intensity": 29, "raman_active": true, "kinetic_energy": "Mg 68%, As 31%"}, {"frequency_cm-1": 285, "symmetry": "E (⊥ c)", "relative_intensity": 4, "raman_active": true, "kinetic_energy": "Mg 70%, As 25%"}, {"frequency_cm-1": 293, "symmetry": "E (⊥ c)", "relative_intensity": 100, "raman_active": true, "kinetic_energy": "Mg 63%, As 29%"}], "all_absorbing_lines_cm-1": [77, 107, 110, 239, 259, 259, 277, 285, 293], "their_relative_intensities": [0, 1, 0, 1, 6, 11, 29, 4, 100]}, "ground_state": {"method": "r²SCAN", "program": "dft", "energy_above_hull_meV_per_atom": 8, "magnetic_order": "none"}, "notes_on_the_results": {"notes": ["The Born charges, as means over directions and each element's atoms, are 1.90 for Mg, 2.10 for Ge and −2.00 for As."]}, "run_times": {"this_property": ["r²SCAN DFPT Γ-point phonons, permittivity and Born charges with their ground state (8 atoms, 147 k-points, 256-point k-mesh for the field's response in a reduced basis): 9.6 min on 16 vCPUs (AMD EPYC).", "r²SCAN DFPT permittivity and Born charges with their ground state (8 atoms, 432 k-points, 1,176-point k-mesh for the field's response in a reduced basis): 21 min on 16 vCPUs (AMD EPYC).", "Together these used 8.3 vCPU-hours."]}}